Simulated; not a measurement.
{"formula": "C2H12Cl2N8O10Sr", "space_group": "P-1", "property": "band gap", "method": {"name": "HSE06, without phonons or spin–orbit coupling, but for the values that name the coupling", "program": "dft"}, "notes": ["Coordinates of k are in the reciprocal axes of the conventional cell."], "structure": {"cell": {"a": 8.733, "b": 9.646, "c": 10.092, "alpha": 107.52, "beta": 107.6, "gamma": 104.94}, "sites": [["Sr", "2i", 0.2464, 0.4832, 0.5015], ["C", "2i", 0.108, 0.5503, 0.7866], ["C", "2i", 0.3725, 0.1956, 0.3373], ["O", "2i", 0.0584, 0.5259, 0.6488], ["O", "2i", 0.2069, -0.0121, 0.9175], ["O", "2i", 0.2126, 0.1081, 0.746], ["O", "2i", 0.2375, 0.795, 0.1981], ["O", "2i", 0.2638, 0.7046, 0.3929], ["O", "2i", 0.3048, 0.2667, 1.0076], ["O", "2i", 0.3525, 0.5982, 0.1986], ["O", "2i", 0.4323, 0.3413, 0.412], ["O", "2i", 0.4776, 0.1367, 0.93], ["O", "2i", 0.4835, 0.1397, 0.6155], ["N", "2i", 0.0351, 0.6171, 0.8752], ["N", "2i", 0.0871, 0.3247, 0.1885], ["N", "2i", 0.1506, 0.1624, 0.427], ["N", "2i", 0.2154, 0.0999, 0.3197], ["N", "2i", 0.2349, 0.5082, 0.8564], ["N", "2i", 0.3354, 0.4603, 0.7807], ["N", "2i", 0.3831, 0.789, 0.722], ["N", "2i", 0.454, 0.1228, 0.2648], ["H", "2i", 0.0202, 0.0984, 0.3768], ["H", "2i", 0.0283, 0.2058, 0.1505], ["H", "2i", 0.1019, 0.6664, 0.9905], ["H", "2i", 0.1811, 0.3462, 0.1493], ["H", "2i", 0.2019, 0.1412, 0.5206], ["H", "2i", 0.1947, -0.0163, 0.2867], ["H", "2i", 0.2768, 0.5356, 0.9699], ["H", "2i", 0.2961, 0.8305, 0.6721], ["H", "2i", 0.33, 0.3525, 0.7772], ["H", "2i", 0.3898, 0.8117, 0.8295], ["H", "2i", 0.4064, 0.004, 0.2094], ["H", "2i", 0.4613, 0.5376, 0.8426], ["Cl", "2i", 0.3006, 0.1242, 0.9009], ["Cl", "2i", 0.3455, 0.7401, 0.2953]], "relaxed_in": "r²SCAN+rVV10", "starting_structure": "a measured one from the Crystallography Open Database"}, "values": {"band_gap_eV": 6.42, "gap_type": "indirect, but nearly direct", "valence_top_at": "zone-boundary point k = (0, 0, 0.5)", "conduction_bottom_at": "Γ", "least_direct_gap_eV": 6.43, "least_direct_gap_at": "Γ", "band_gap_with_spin_orbit_eV": 6.42}, "ground_state": {"method": "r²SCAN+rVV10", "program": "dft", "energy_above_hull_meV_per_atom": 604, "band_gap_eV": 5.22, "magnetic_order": "none"}, "notes_on_the_results": {"notes": ["Spin–orbit coupling doesn't change the gap in r²SCAN on this structure, and so is taken not to change HSE06's."], "on_the_method": {"known_error": "In our tests on 19 crystals other than halides to which it gave over 6 eV, HSE06 missed the measured gap, mostly an edge of absorption, by 0.65 eV on average, and was usually too narrow."}}, "run_times": {"this_property": ["HSE06 single point with band energies (70 atoms, 12 k-points, bands at 6 k-points): 34 s on 32 vCPUs (AMD EPYC).", "r²SCAN single point, 2 runs (70 atoms): 13 s (18 k-points) and 45 s (80 k-points) on 16 vCPUs (AMD EPYC).", "r²SCAN single point with band energies, 2 runs (70 atoms, 18 k-points): 17 s (bands at 14 k-points) and 37 s (bands at 68 k-points) on 16 vCPUs (AMD EPYC).", "r²SCAN+SOC single point with band energies (70 atoms, 18 k-points, with a search for the band edges over many further k-points): 44 s on 16 vCPUs (AMD EPYC).", "Together these used 60 vCPU-minutes.", "Of these, the runs added for a study of the band edges with spin–orbit coupling (methods run: r²SCAN, r²SCAN+SOC) used 42 vCPU-minutes.", "A calculation may also rest on runs that weren't added for it."]}}